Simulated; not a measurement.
{"formula": "Sn3GeO5", "space_group": "P2_1", "property": "piezoelectric response", "method": {"name": "r²SCAN, from the Berry phases and stresses of strained cells, the Born charges and the vibrations at Γ, at 0 K", "program": "dft", "known_error": "In our tests of r²SCAN on three crystals like wurtzite, d₃₃ was 2 to 20% from the measured one, and a soft crystal's coefficients, or those whose electrons' and atoms' parts largely cancel, can be much further off."}, "notes": ["The coefficients are the independent ones of one domain, in Voigt's notation, with x along a and y in the plane of a and b. e is for a held strain, and d for a free crystal.", "The values leave out spin–orbit coupling.", "The remaining notes are on the crystal's structure and ground state.", "The gap in r²SCAN is typically 20 to 30% too narrow, by our tests."], "values": {"largest_longitudinal_e_C_per_m2": 0.52, "largest_longitudinal_d_pC_per_N": 11.1, "largest_shear_d_pC_per_N": 28.4, "size_of_hydrostatic_d_pC_per_N": 1.5, "largest_longitudinal_g_mV_m_per_N": 47.2, "largest_thickness_coupling_k2_percent": 1.2, "largest_shear_thickness_coupling_k2_percent": 5.2, "largest_clamped_film_e31f_C_per_m2": 0.85, "largest_harvesting_figure_GPa": 1.9, "e_C_per_m2": {"e14": -0.43, "e16": 0.14, "e21": 0.21, "e22": -0.08, "e23": 0.11, "e25": 0.02, "e34": -0.69, "e36": 0.17}, "d_pC_per_N": {"d14": -16.9, "d16": 4.8, "d21": 3.8, "d22": -3.5, "d23": 1.3, "d25": 0.4, "d34": -27.3, "d36": 6.0}, "elastic_constants_GPa": {"C11": 74.5, "C12": 25.4, "C13": 12.2, "C22": 55.4, "C23": 17.7, "C33": 101, "C44": 25.8, "C55": 22.1, "C66": 35.7, "C15": 1.1, "C25": -2.3, "C35": -4.4, "C46": 1.7}}, "structure": {"cell": {"a": 5.392, "b": 10.031, "c": 5.498, "beta": 93.49}, "sites": [["Sn", "2a", 0.0002, 0, 0.0042], ["Sn", "2a", 0.0592, 0.7475, 0.5074], ["Sn", "2a", 0.4724, 0.2474, 0.0554], ["Ge", "2a", 0.4535, 0.0237, 0.5594], ["O", "2a", 0.1711, 0.6674, 0.8574], ["O", "2a", 0.2388, 0.5762, 0.3614], ["O", "2a", 0.2818, 0.0888, 0.799], ["O", "2a", 0.3212, 0.094, 0.2869], ["O", "2a", 0.4235, 0.8492, 0.5583]], "relaxed_in": "r²SCAN", "starting_structure": "a calculated one from the Open Quantum Materials Database"}, "ground_state": {"method": "r²SCAN", "program": "dft", "energy_above_hull_meV_per_atom": 90, "magnetic_order": "none"}, "notes_on_the_results": {"notes": ["The longitudinal e is largest in size along (x, y, z) = (0.11, 0.60, 0.80), at −0.52 C/m². Of that, 0.00 comes from the electrons with the atoms held, and −0.52 from the atoms' shifts.", "A plate's most nearly longitudinal thickness vibration has a coupling k² of up to 1.2%, with the plate's normal along (x, y, z) = (0.03, 0.77, 0.64). Along it, the static permittivity with the cell held is 24.2, and the stiffness against stretching is 70 GPa. A shear thickness vibration's k² is up to 5.2%, with the normal along c, which is (x, y, z) = (−0.06, 0.00, 1.00). Its motion is along (x, y, z) = (0.00, 1.00, 0.00), with an e of 0.68 C/m² in size and a stiffness at zero field of 25.6 GPa. The static permittivity along that normal is 36.6.", "In a film that its substrate holds in the plane, the transverse coefficient e₃₁,f, which is the charge on its faces for a stretch in the plane, is up to 0.85 C/m² in size, with the film's normal along (x, y, z) = (0.62, 0.35, 0.70). With that normal, e₃₁,f is +0.85 C/m² for a stretch along (x, y, z) = (0.36, 0.67, −0.65), against −0.50 for one across that. Of the +0.85, +0.08 comes from the electrons with the atoms held, and +0.77 from the atoms' shifts. The harvesting figure e₃₁,f²/ε is up to 1.9 GPa, with the normal along (x, y, z) = (0.28, 0.72, 0.64), where e₃₁,f is 0.74 C/m² in size and the film's relative permittivity is 32.2.", "In size, the largest longitudinal d is 11.1 pC/N, along (x, y, z) = (0.12, 0.62, 0.78). The largest voltage coefficient g of a plate with electrodes on its faces, which is d over the free crystal's permittivity, both along its normal, is 47.2 mV m/N, along (x, y, z) = (−0.12, 0.79, 0.60). The largest shear coefficient of any cut is 28.4 pC/N in size, with the field along (x, y, z) = (0.81, 0.00, 0.58), and the shear in the plane normal to the field. The hydrostatic coefficient, which is the polarisation that an equal pressure on all sides gives, is 1.5 pC/N in size. For a field along the polar axis, in whichever sense gives the larger result, the least of the three principal strain coefficients is −3.5 pC/N."]}, "run_times": {"this_property": ["r²SCAN DFPT Γ-point phonons, permittivity and Born charges with their ground state (18 atoms, 60 k-points, further k-points of its own for the field's response): 5.7 min on 4 vCPUs (AMD EPYC).", "r²SCAN DFPT Γ-point phonons with their ground state (18 atoms, 192 k-points): 3.7 min on 16 vCPUs (Intel Xeon).", "r²SCAN single point with Berry-phase polarisation, 5 runs (18 atoms, 75 k-points): 1.8 to 2.5 min each on 4 vCPUs (AMD EPYC), summing to 11 min.", "r²SCAN single point with Berry-phase polarisation, 4 runs (18 atoms, 75 k-points): 48 to 80 s each on 16 vCPUs, summing to 4.0 min.", "Together these used 3.2 vCPU-hours."]}}